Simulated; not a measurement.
{"formula": "Fe2RuIr9", "space_group": "P4/mmm", "property": "Bader charges", "method": {"name": "r²SCAN, with Bader's analysis of the density", "program": "our DFT code", "known_error": "In our tests on over 100 crystals, our DFT code's and VASP's mean charges of an element differed by 0.01 e in the median, and by about 0.3 e at most, in perchlorates, where our DFT code's match a calculation with all the electrons."}, "notes": ["Sites are numbered by element in the order of the structure's list, and are given only where an element's atoms differ by 0.05 e or more.", "A Bader charge is not an oxidation state: in a salt it's usually smaller, and in an alloy it also counts how the atoms share the space.", "Our own script averages the atoms' charges, and gives any maximum of the density on a bond between two like atoms of a non-metal or metalloid to those atoms.", "Electrons between the atoms, as in an electride, count as an atom's unless the density has a maximum there.", "The values leave out spin–orbit coupling.", "The remaining notes are on the crystal's structure and ground state.", "r²SCAN puts the magnetic metals Cr, Fe and Co too low in energy beside many of their compounds, so one that has been made can seem unstable, most of all where that element is among its competing phases.", "r²SCAN can give a metal moments that are too large, or that the real one lacks, and can choose the wrong order."], "structure": {"cell": {"a": 3.81, "c": 11.477}, "sites": [["Fe", "2g", 0, 0, 0.3374], ["Ru", "1a", 0, 0, 0], ["Ir", "1c", 0.5, 0.5, 0], ["Ir", "2e", 0, 0.5, 0.5], ["Ir", "2h", 0.5, 0.5, 0.3331], ["Ir", "4i", 0, 0.5, 0.1655]], "relaxed_in": "r²SCAN", "starting_structure": "a calculated one from the Alexandria database"}, "values": {"mean_charges_e": {"Fe": 0.91, "Ru": 0.42, "Ir": -0.25}, "charges_of_unlike_sites_e": {"Ir1": -0.12, "Ir2": -0.32, "Ir3": -0.31, "Ir4": -0.21}, "mean_basin_volumes_Å3": {"Fe": 9.1, "Ru": 12.2, "Ir": 15.1}}, "ground_state": {"method": "r²SCAN", "program": "our DFT code", "energy_above_hull_meV_per_atom": 7, "magnetic_order": "antiferromagnetic"}, "run_times": {"this_property": ["Our DFT code, r²SCAN single point with Bader charges (24 atoms, 270 k-points, spin-polarised): 77 s on 16 vCPUs (AMD EPYC)."]}}